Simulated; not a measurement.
{"formula": "Ba3SnP4", "space_group": "Pnma", "property": "band gap under pressure", "method": {"name": "r²SCAN+rVV10, from cells of slightly less and more volume with the shape and atoms relaxed, at 0 K", "program": "dft", "known_error": "In our tests of r²SCAN on nine mostly stiff crystals without moments, the gap's dE/d ln V was on average 1.0 eV from the measured one and its dE/dP 7 meV per GPa, though a soft crystal's error per GPa can be many times that."}, "notes": ["The slopes leave out spin–orbit coupling, which can change them."], "caution": "Some of these results are doubtful; see the notes after them.", "structure": {"cell": {"a": 8.602, "b": 10.89, "c": 10.03}, "sites": [["Ba", "4c", 0.1631, 0.25, 0.093], ["Ba", "8d", 0.0496, 0.5495, 0.313], ["Sn", "4c", 0.2719, 0.25, 0.546], ["P", "4c", 0.0325, 0.25, 0.4077], ["P", "4c", 0.1928, 0.25, 0.7821], ["P", "8d", 0.1163, 0.5349, 0.9696]], "relaxed_in": "r²SCAN+rVV10", "starting_structure": "a calculated one from the Alexandria database"}, "values": {"gap_slope_with_pressure_meV_per_GPa": 16.5, "gap_slope_with_log_volume_eV": -0.64, "least_direct_gap_slope_with_log_volume_eV": -0.81, "hydrostatic_bulk_modulus_GPa": 38.8}, "ground_state": {"method": "r²SCAN+rVV10", "program": "dft", "energy_above_hull_meV_per_atom": 37, "band_gap_eV": 0.76, "band_gap_with_spin_orbit_eV": 0.76, "magnetic_order": "none"}, "notes_on_the_results": {"notes": ["With 2% less and more volume (steps of 0.02 in ln V), and the shape and atoms relaxed, the pressure changes by +0.81 and −0.74 GPa, which is a bulk modulus of 38.8 GPa. Each 1% of volume changes a by 0.37%, b by 0.25% and c by 0.38%.", "The r²SCAN+rVV10 gap changes by +11 meV when squeezed and by −15 meV when stretched, so dE/d ln V is −0.64 eV and dE/dP is 16.5 meV per GPa.", "The least direct gap changes by +15 meV when squeezed and by −17 meV when stretched, so its dE/d ln V is −0.81 eV and its dE/dP is 20.8 meV per GPa.", "A slope of under 1 eV in the volume is within the method's error, so even its sign is unsure.", "The remaining notes are on the crystal's structure and ground state.", "At its size, the gap in r²SCAN+rVV10 is typically 20 to 40% too narrow, by our tests, and can be under half the real one."]}, "run_times": {"this_property": ["r²SCAN+rVV10 relaxation in a fixed cell, 6 runs (32 atoms, 54 k-points): from 24 s (1 step) to 92 s (6 steps) on 16 vCPUs (Intel Xeon), summing to 6.0 min.", "r²SCAN+rVV10 single point with band energies, 3 runs (32 atoms, 36 k-points, bands at 23 k-points): 36 to 47 s each on 16 vCPUs (Intel Xeon), summing to 2.2 min.", "Together these used 2.2 vCPU-hours."]}}